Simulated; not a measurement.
{"formula": "BaZnGaAl2", "space_group": "I4mm", "property": "electric field gradients and quadrupole couplings", "method": {"name": "r²SCAN", "program": "dft", "known_error": "In our tests on 74 crystals, 83 quadrupole couplings of various elements lay typically 10% from the measured ones, and within 25% four times in five, though small ones can be far off."}, "notes": ["The gradients are for atoms at rest. Vzz is the tensor's principal value of largest size. A coupling is the size of eQVzz/h, for the isotope's tabulated quadrupole moment Q (Stone, IAEA, INDC(NDS)-0833, 2021)."], "caution": "Some of these results are doubtful; see the notes after them.", "values": {"sites": {"Ba": {"Vzz_1e21_V_per_m2": 4.09, "asymmetry": 0.0, "isotope": "137Ba", "quadrupole_coupling_size_MHz": 23.3, "highest_NQR_line_MHz": 11.7}, "Zn": {"Vzz_1e21_V_per_m2": -0.35, "asymmetry": 0.0, "isotope": "67Zn", "quadrupole_coupling_size_MHz": 1.04, "highest_NQR_line_MHz": 0.311}, "Ga": {"Vzz_1e21_V_per_m2": -0.69, "asymmetry": 0.0, "isotope": "69Ga", "quadrupole_coupling_size_MHz": 2.86, "highest_NQR_line_MHz": 1.43}, "Al": {"Vzz_1e21_V_per_m2": -1.99, "asymmetry": 0.1, "Vzz_axis": "along c", "isotope": "27Al", "quadrupole_coupling_size_MHz": 7.05, "highest_NQR_line_MHz": 2.11}}}, "structure": {"cell": {"a": 4.4, "c": 11.474}, "sites": [["Ba", "2a", 0, 0, 0], ["Zn", "2a", 0, 0, 0.3802], ["Ga", "2a", 0, 0, 0.6151], ["Al", "4b", 0, 0.5, 0.2514]], "relaxed_in": "r²SCAN", "starting_structure": "a calculated one from the Open Quantum Materials Database"}, "ground_state": {"method": "r²SCAN", "program": "dft", "energy_above_hull_meV_per_atom": 0, "magnetic_order": "none"}, "notes_on_the_results": {"notes": ["By Löwdin's projections, Al's p orbital along the axis of Vzz holds 0.86 electrons, and the two across it 0.69 each on average. These counts move charge from anions to cations, so they compare only between sites with like neighbours, and to about 0.03 electron. In our tests an imbalance of under 0.2 electron followed the gradient poorly.", "At Ba, Zn and Ga, a coarser mesh of k-points may change the gradient by up to a quarter, or by 0.04 × 10²¹ V/m² where it is small."]}, "run_times": {"this_property": ["r²SCAN single point with electric field gradients (5 atoms, 4,000 k-points): 15 s on 16 vCPUs (AMD EPYC).", "r²SCAN single point with electric field gradients (5 atoms, 1,600 k-points): 19 s on 4 vCPUs (AMD EPYC).", "r²SCAN single point (5 atoms, 864 k-points): 15 s on 4 vCPUs (AMD EPYC).", "Together these used 6.3 vCPU-minutes."]}}